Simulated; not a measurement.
{"formula": "CdSc2Se4", "space_group": "Fd-3m", "property": "point defect", "of": {"defect": "Sc vacancy"}, "method": {"name": "HSE06 supercell at one k-point, with the atoms held where r²SCAN+rVV10 left them after a search in PBEsol, and corrected for its size", "program": "VASP 6.6.1, with our DFT code for the band gap and the permittivities, and pydefect 0.10.1 for the correction", "known_error": "This sort of defect wasn't checked systematically, but donors' levels deeper than 0.1 eV were 0.3 eV from measured ones on average, and anion vacancies' 0.5 eV; it binds localised holes less deeply than our study in r²SCAN, by up to 2 eV in the widest gaps."}, "notes": ["Charges from +3 to −3 were calculated, in a supercell of 56 atoms whose images lie 11.2 Å apart. There, at one mean-value k-point, away from Γ, VASP relaxed 26 defect structures with PBEsol, and then, with r²SCAN+rVV10, the best at each charge that the defect held. A relaxation stops, often at its first step in the second functional, once it is predicted to gain under 4 meV more in the first or 8 meV in the second, and that gain is counted. One that runs out of steps may have up to 50 meV left. The size correction (after Kumagai and Oba) uses a static permittivity of 15.5."], "caution": "Some of these results are doubtful; see the notes after them.", "values": {"host_band_gap_eV": 1.36, "stable_charges": null, "transition_levels": [{"charges": "+2/+1", "above_valence_band_eV": 0.27, "below_conduction_band_eV": 1.09}, {"charges": "+1/-3", "above_valence_band_eV": null, "below_conduction_band_eV": null}]}, "structure": {"origin_choice": 2, "cell": {"a": 11.229}, "sites": [["Cd", "8a", 0.125, 0.125, 0.125], ["Sc", "16d", 0.5, 0.5, 0.5], ["Se", "32e", 0.2596, 0.2596, 0.2596]], "relaxed_in": "r²SCAN+rVV10", "starting_structure": "a calculated one from the Materials Project"}, "ground_state": {"method": "r²SCAN+rVV10", "program": "our DFT code", "energy_above_hull_meV_per_atom": 0, "magnetic_order": "none"}, "notes_on_the_results": {"notes": ["VASP then ran HSE06 on seven of the defect's structures and on the perfect cell, with the atoms held. Those are the states that were stable in r²SCAN or might become so, and the hybrid hasn't tested any other charge. The valence-band top is the perfect cell's highest level, moved by r²SCAN's step from its k-point to the true top, and the gap of 1.4 eV is HSE06's by our DFT code.", "A hybrid can put a charge's structures and spins in another order than r²SCAN+rVV10 does, and tends to favour bonds between anions. So any other one that r²SCAN+rVV10 had relaxed was to be repeated too, if by r²SCAN+rVV10's differences of energy it would come within 0.2 eV of being stable in HSE06, within 0.5 eV at a charge that HSE06 hadn't yet run, or within 0.8 eV where it has more such bonds than r²SCAN+rVV10's choice. None came so near.", "The level (+2/+1) lies 0.27 eV above the valence-band top and 1.09 eV below the conduction-band bottom.", "At a charge of −3, its 6 nearest Se (at first 2.70 Å away) move by under 0.05 Å on average. At a charge of +1, one Se atom nearby moves 2.3 Å, into the empty site, and then has 4 Se at 2.58 to 2.72 Å. At a charge of +2, with one unpaired electron and 88% of the atoms' spin on two Se, one Se atom nearby moves 2.6 Å, into the empty site, and then has 5 Se at 2.62 to 2.93 Å.", "At a charge of −1 or above, the vacancy's holes can bond the anions around it in many ways. So further starting structures brought those anions together, or moved one towards the empty site. The most promising new structures, if any, were also relaxed in r²SCAN+rVV10, and count where it finds them clearly lower. A still lower one isn't ruled out. That near the valence-band top, and at so high a charge, (+2/+1) may not lie in the gap at all, given the error of the correction for the cell's size.", "At a charge of +1 and +2 it has in effect become Se on Sc's site beside a vacancy of Se. No barrier to that change was calculated, so a plain vacancy may persist, with other levels. Only the nearest neighbours are listed, so longer bonds may be left out.", "The study in r²SCAN has these doubts, which the hybrid hasn't tested. With the Fermi level at the conduction-band bottom, Cd on Sc's site and a distant vacancy of Cd together cost 1.1 eV less, so there this vacancy may turn into such a pair.", "Separate calculations, on this crystal or similar ones, suggest that, at a charge of −3, the vacancy may have a lower structure than this search found, in which an atom of another element has left its own site for the empty one. So the values that this is estimated to change most aren't given, and others may be off by some tenths of an eV. The other values and notes are for the structures that were found, which may persist behind a barrier that wasn't calculated.", "The remaining notes are on the crystal's structure and ground state.", "At its size, the gap in r²SCAN+rVV10 is typically 20 to 40% too narrow, by our tests, and can be under half the real one."]}, "run_times": {"this_property": ["Our DFT code, r²SCAN single point, 2 runs (14 atoms): 6 s (3×3×3 k-mesh) and 10 s (5×5×5 k-mesh) on 4 vCPUs (AMD EPYC).", "Our DFT code, r²SCAN single point with band energies, 2 runs (14 atoms, 4×4×4 k-mesh): 10 s (bands at 2 k-points) and 20 s (bands at 32 k-points) on 4 vCPUs (AMD EPYC).", "Our DFT code, HSE06 single point (14 atoms, 4×4×4 k-mesh): 33 s on 16 vCPUs (AMD EPYC 9R45).", "Our DFT code, r²SCAN single point with band energies (14 atoms, 4×4×4 k-mesh, bands at 4 k-points): 5 s on 4 vCPUs (AMD EPYC 9R45).", "Our DFT code, r²SCAN DFPT Γ-point phonons, permittivity and Born charges with their ground state (14 atoms, 4×4×4 k-mesh, 6×6×6 k-mesh for the density and further k-points of its own for the field's response): 2.4 min on 4 vCPUs (Intel Xeon 6975P-C).", "pydefect, finite-size charge corrections, 44 runs: 2 to 5 s each on 4 vCPUs, summing to 1.8 min.", "Its runs, timed or not, include those on the perfect crystal, and the semilocal search for the defect's structures."]}}